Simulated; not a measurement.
{"formula": "C7H3CdNO4", "space_group": "P2_1/c", "property": "electric field gradients and quadrupole couplings", "method": {"name": "r²SCAN+rVV10", "program": "dft", "known_error": "In our tests on 74 crystals, 83 quadrupole couplings of various elements lay typically 10% from the measured ones, and within 25% four times in five, though small ones can be far off."}, "notes": ["The gradients are for atoms at rest. Vzz is the tensor's principal value of largest size. A coupling is the size of eQVzz/h, for the isotope's tabulated quadrupole moment Q (Stone, IAEA, INDC(NDS)-0833, 2021). A site's number counts its element's sites in the structure's order.", "Our tests had no ²H, and no ¹⁴N in a molecule. Where water or a CH₃, NH₃ or NH₄ group turns, a measured coupling is an average, and can be far smaller.", "The remaining notes are on the crystal's structure and ground state.", "The gap in r²SCAN+rVV10 is typically 20 to 30% too narrow, by our tests."], "caution": "Some of these results are doubtful; see the notes after them.", "structure": {"cell": {"a": 10.737, "b": 7.874, "c": 8.541, "beta": 113.14}, "sites": [["Cd", "4e", 0.1383, 0.1318, 0.4642], ["C", "4e", 0.0831, 0.7398, 0.4016], ["C", "4e", 0.2173, 0.7377, 0.8858], ["C", "4e", 0.2546, 0.0571, 0.869], ["C", "4e", 0.2923, 0.626, 0.3652], ["C", "4e", 0.3642, 0.5429, 0.8476], ["C", "4e", 0.4109, 0.6622, 0.3424], ["C", "4e", 0.4469, 0.6713, 0.831], ["O", "4e", 0.0061, 0.6249, 0.3193], ["O", "4e", 0.059, 0.6524, 0.9967], ["O", "4e", 0.2271, 0.107, 0.9912], ["O", "4e", 0.2618, 0.1516, 0.7537], ["N", "4e", 0.2555, 0.576, 0.8814], ["H", "4e", 0.3838, 0.0903, 0.3351], ["H", "4e", 0.4748, 0.5594, 0.334], ["H", "4e", 0.461, 0.1433, 0.6876]], "relaxed_in": "r²SCAN+rVV10", "starting_structure": "a measured one from the Crystallography Open Database"}, "values": {"sites": {"Cd": {"Vzz_1e21_V_per_m2": 4.6, "asymmetry": 0.79}, "C1": {"Vzz_1e21_V_per_m2": 3.61, "asymmetry": 0.26}, "C2": {"Vzz_1e21_V_per_m2": 2.55, "asymmetry": 0.69}, "C3": {"Vzz_1e21_V_per_m2": 3.65, "asymmetry": 0.17}, "C4": {"Vzz_1e21_V_per_m2": 2.66, "asymmetry": 0.21}, "C5": {"Vzz_1e21_V_per_m2": 3.33, "asymmetry": 0.78}, "C6": {"Vzz_1e21_V_per_m2": 3.71, "asymmetry": 0.12}, "C7": {"Vzz_1e21_V_per_m2": 3.06, "asymmetry": 0.04}, "O1": {"Vzz_1e21_V_per_m2": -14.7, "asymmetry": 0.35, "isotope": "17O", "quadrupole_coupling_size_MHz": 9.11, "highest_NQR_line_MHz": 2.67}, "O2": {"Vzz_1e21_V_per_m2": -10.2, "asymmetry": 0.88, "isotope": "17O", "quadrupole_coupling_size_MHz": 6.34, "highest_NQR_line_MHz": 1.71}, "O3": {"Vzz_1e21_V_per_m2": -10.7, "asymmetry": 0.7, "isotope": "17O", "quadrupole_coupling_size_MHz": 6.65, "highest_NQR_line_MHz": 1.85}, "O4": {"Vzz_1e21_V_per_m2": -13.1, "asymmetry": 0.52, "isotope": "17O", "quadrupole_coupling_size_MHz": 8.09, "highest_NQR_line_MHz": 2.32}, "N": {"Vzz_1e21_V_per_m2": -7.35, "asymmetry": 0.2, "Vzz_axis": "at 58° to its shortest bond (to C)", "isotope": "14N", "quadrupole_coupling_size_MHz": 3.63, "highest_NQR_line_MHz": 2.9}, "H1": {"Vzz_1e21_V_per_m2": 2.75, "asymmetry": 0.08, "isotope": "2H", "quadrupole_coupling_size_MHz": 0.19, "highest_NQR_line_MHz": 0.147}, "H2": {"Vzz_1e21_V_per_m2": 2.88, "asymmetry": 0.04, "isotope": "2H", "quadrupole_coupling_size_MHz": 0.199, "highest_NQR_line_MHz": 0.151}, "H3": {"Vzz_1e21_V_per_m2": 2.76, "asymmetry": 0.06, "isotope": "2H", "quadrupole_coupling_size_MHz": 0.191, "highest_NQR_line_MHz": 0.146}}}, "ground_state": {"method": "r²SCAN+rVV10", "program": "dft", "energy_above_hull_meV_per_atom": 211, "magnetic_order": "none"}, "notes_on_the_results": {"notes": ["By Löwdin's projections, N's p orbital along the axis of Vzz holds 1.59 electrons, and the two across it 1.18 each on average. These counts move charge from anions to cations, so they compare only between sites with like neighbours, and to about 0.03 electron. In our tests such counts followed large changes of a gradient, but not always those of about 10%.", "Where the asymmetry is near 1, Vzz's sign and axis say little."]}, "run_times": {"this_property": ["r²SCAN+rVV10 single point with electric field gradients (64 atoms, 72 k-points): 30 s on 16 vCPUs (AMD EPYC).", "r²SCAN+rVV10 single point (64 atoms, 72 k-points): 44 s on 16 vCPUs (AMD EPYC).", "Together these used 20 vCPU-minutes."]}}